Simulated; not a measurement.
{"formula": "LaNiB3O7", "space_group": "Cmme", "property": "refractive index and optical absorption", "method": {"name": "r²SCAN+U by independent particles, moved to HSE06's gap, without excitons, local fields, phonons or spin–orbit coupling", "program": "dft", "known_error": "We have no test on magnets, and in our tests on 54 other crystals with direct gaps over 1.2 eV, it missed the refractive index measured below the gap by 3% on average."}, "notes": ["In a magnet one shift for all transitions is crude, and those within an ion's own shell, which colour many such crystals, are missing. r²SCAN+U misplaces the f levels of La, so the transitions from or to them are unreliable.", "The onsets share the error of HSE06's gap. In our tests on 44 magnetic insulators of 3d metals, HSE06 missed the measured gap, mostly an edge of absorption, by 0.7 eV on average, and was usually too wide.", "Coordinates of k are in the reciprocal axes of the conventional cell.", "The remaining notes are on the crystal's structure and ground state.", "In our tests on oxides of divalent Mn or Ni, the gap in r²SCAN with a U was mostly too narrow, by up to 1.8 eV.", "r²SCAN+U can choose the wrong magnetic order, or give one to a crystal that really has none."], "values": {"refractive_index_at_long_wavelengths": 1.85, "electronic_permittivity": 3.43, "refractive_index_at_589_nm": 1.87, "refractive_index_at_589_nm_by_polarisation": {"along a": 1.87, "along b": 1.86, "along c": 1.89}, "birefringence_at_long_wavelengths": 0.025, "birefringence_at_589_nm": 0.027, "abbe_number": 58, "onset_of_direct_absorption_at_1_per_μm_eV": 5.29, "onset_above_band_gap_eV": 0.16, "onset_of_direct_absorption_at_10_per_μm_eV": 6.04, "direct_absorption_at_589_nm_per_μm": 0, "efficiency_of_an_ideal_solar_cell_0.5_μm_thick_by_direct_absorption_percent": 0.0}, "structure": {"cell": {"a": 8.032, "b": 11.842, "c": 4.605}, "sites": [["La", "4e", 0.25, 0.25, 0], ["Ni", "4c", 0, 0, 0], ["B", "4b", 0.25, 0, 0.5], ["B", "8m", 0, 0.135, 0.4598], ["O", "4g", 0, 0.25, 0.3258], ["O", "8m", 0, 0.1398, 0.7636], ["O", "16o", 0.1475, 0.0758, 0.3177]], "relaxed_in": "r²SCAN+U (U = 2.4 eV on Ni)", "starting_structure": "a calculated one from the Open Quantum Materials Database"}, "ground_state": {"method": "r²SCAN+U", "program": "dft", "energy_above_hull_meV_per_atom": 0, "magnetic_order": "antiferromagnetic"}, "notes_on_the_results": {"notes": ["Every transition is moved up by 1.23 eV, which makes the least direct gap 5.17 eV, as in HSE06. The band gap in HSE06 is 5.12 eV, and without phonons nothing is absorbed between the two.", "The transition across r²SCAN+U's least direct gap, at a point near k = (0.5, 0, 0), is weak: its Kane energy 2|p|²/m is 0.02 eV, as a mean over polarisations (0.00 along a, 0.00 along b and 0.07 along c). No transition at that point up to 3.0 eV higher has a mean Kane energy of 1 eV.", "Some polarisation reaches 1 per μm at 5.18 eV, and at 5.45 eV all of them do, a spread of 0.27 eV. By axis, it is first reached at 5.27 eV along a, 5.45 eV along b and 5.18 eV along c. In between, the strongest absorption falls back to 1.2 per μm, at 5.28 eV.", "Up to 12 eV, the mean ε₂, smoothed, has peaks of 1.7 at 7.1 eV, 3.5 at 10.1 eV and 3.4 at 11.6 eV."]}, "run_times": {"this_property": ["HSE06 single point with band energies (24 atoms, 36 k-points, bands at 7 k-points, spin-polarised): 54 s on 16 vCPUs (AMD EPYC).", "r²SCAN+U single point with independent-particle optics, 2 runs (24 atoms, 192 k-points, spin-polarised): 57 s (1 k-point for the optics, 70 empty bands) and 22 min (90 empty bands) on 16 vCPUs (AMD EPYC).", "Together these used 6.3 vCPU-hours."]}}